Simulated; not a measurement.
{"formula": "K5(AsO4)F2", "space_group": "Amm2", "property": "band gap", "method": {"name": "HSE06, without phonons or spin–orbit coupling, but for the values that name the coupling", "program": "dft", "known_error": "In our tests on crystals other than halides to which it gave 4 to 6 eV, HSE06 missed 14 measured band gaps by 0.4 eV on average, nearly always too narrow, and 28 edges of absorption by as much, either way."}, "notes": ["Coordinates of k are in the reciprocal axes of the conventional cell."], "structure": {"cell": {"a": 7.625, "b": 9.568, "c": 6.182}, "sites": [["K", "2a", 0, 0, 0], ["K", "8f", 0.2625, 0.1856, 0.4849], ["As", "2b", 0.5, 0, 0.9849], ["O", "4c", 0.3189, 0, 0.1456], ["O", "4e", 0.5, 0.1428, 0.821], ["F", "4d", 0, 0.2173, 0.7456]], "relaxed_in": "r²SCAN", "starting_structure": "a calculated one from the Alexandria database"}, "values": {"band_gap_eV": 5.38, "gap_type": "direct", "valence_top_at": "Γ", "conduction_bottom_at": "Γ", "least_direct_gap_eV": 5.38, "band_gap_with_spin_orbit_eV": 5.38}, "ground_state": {"method": "r²SCAN", "program": "dft", "energy_above_hull_meV_per_atom": 33, "band_gap_eV": 4.27, "magnetic_order": "none"}, "notes_on_the_results": {"notes": ["The valence bands are as high at the zone-boundary point k = (0, 0.5, 0.5), to within 0.01 eV.", "Spin–orbit coupling doesn't change the gap in r²SCAN on this structure, and so is taken not to change HSE06's."]}, "run_times": {"this_property": ["HSE06 single point with band energies (12 atoms, 24 k-points, bands at 3 k-points): 23 s on 16 vCPUs (Intel Xeon).", "r²SCAN+SOC single point with band energies (12 atoms, 48 k-points, with a search for the band edges over many further k-points): 30 s on 16 vCPUs (Intel Xeon).", "Together these used 14 vCPU-minutes.", "Of these, the runs added for a study of the band edges with spin–orbit coupling (methods run: r²SCAN+SOC) used 8.0 vCPU-minutes.", "A calculation may also rest on runs that weren't added for it."]}}